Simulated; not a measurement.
{"formula": "C16H12I2N4O2", "space_group": "P-1", "property": "electric field gradients and quadrupole couplings", "method": {"name": "r²SCAN+rVV10", "program": "dft", "known_error": "In our tests on 74 crystals, 83 quadrupole couplings of various elements lay typically 10% from the measured ones, and within 25% four times in five, though small ones can be far off."}, "notes": ["The gradients are for atoms at rest. Vzz is the tensor's principal value of largest size. A coupling is the size of eQVzz/h, for the isotope's tabulated quadrupole moment Q (Stone, IAEA, INDC(NDS)-0833, 2021). A site's number counts its element's sites in the structure's order.", "Spin–orbit coupling is left out, which can move the gradients at and beside I. In our tests it moved some heavy elements' by next to nothing, and Bi's in Bi₂Se₃ by over half.", "Our tests had no ²H, and no ¹⁴N in a molecule. Where water or a CH₃, NH₃ or NH₄ group turns, a measured coupling is an average, and can be far smaller."], "caution": "Some of these results are doubtful; see the notes after them.", "structure": {"cell": {"a": 9.211, "b": 10.186, "c": 10.716, "alpha": 89.45, "beta": 68.83, "gamma": 63.97}, "sites": [["C", "2i", -0.004, 0.1156, 0.3054], ["C", "2i", 0.0082, 0.1974, 0.0905], ["C", "2i", 0.014, 0.442, 0.7361], ["C", "2i", 0.0707, 0.8531, 0.7947], ["C", "2i", 0.0835, 0.4973, 0.6243], ["C", "2i", 0.1435, 0.13, 0.2915], ["C", "2i", 0.1566, 0.2118, 0.0786], ["C", "2i", 0.2261, 0.1793, 0.1781], ["C", "2i", 0.2487, 0.7329, 0.2326], ["C", "2i", 0.2663, 0.4348, 0.5592], ["C", "2i", 0.2877, 0.2698, 0.7192], ["C", "2i", 0.3328, 0.7758, 0.1168], ["C", "2i", 0.3495, 0.6072, 0.2739], ["C", "2i", 0.3702, 0.3194, 0.6082], ["C", "2i", 0.399, 0.424, 0.9192], ["C", "2i", 0.4701, 0.4743, 0.8045], ["H", "2i", 0.0115, 0.2626, 0.919], ["H", "2i", -0.0011, 0.5869, 0.5888], ["H", "2i", 0.0665, 0.922, 0.6059], ["H", "2i", 0.1276, 0.5113, 0.2105], ["H", "2i", 0.108, 0.7958, 0.291], ["H", "2i", 0.2178, 0.2512, -0.0092], ["H", "2i", 0.2599, 0.8732, 0.0811], ["H", "2i", 0.2592, 0.484, 0.9825], ["H", "2i", 0.365, 0.178, 0.7581], ["H", "2i", 0.4101, 0.2379, 0.0865], ["H", "2i", 0.3894, 0.5739, 0.7763], ["H", "2i", 0.5122, 0.2686, 0.5584], ["O", "2i", 0.0604, 0.7687, 0.0034], ["O", "2i", 0.3634, 0.1973, 0.1714], ["N", "2i", 0.1125, 0.3303, 0.7837], ["N", "2i", 0.2588, 0.567, 0.3919], ["N", "2i", 0.3568, 0.4794, 0.4441], ["N", "2i", 0.4942, 0.3009, 0.9575], ["I", "2i", 0.2455, 0.0796, 0.4417], ["I", "2i", 0.2882, 0.884, 0.7743]], "relaxed_in": "r²SCAN+rVV10", "starting_structure": "a measured one from the Crystallography Open Database"}, "values": {"sites": {"C1": {"Vzz_1e21_V_per_m2": 2.53, "asymmetry": 0.26}, "C2": {"Vzz_1e21_V_per_m2": -2.96, "asymmetry": 0.23}, "C3": {"Vzz_1e21_V_per_m2": 2.95, "asymmetry": 0.68}, "C4": {"Vzz_1e21_V_per_m2": 2.68, "asymmetry": 0.53}, "C5": {"Vzz_1e21_V_per_m2": 3.23, "asymmetry": 0.15}, "C6": {"Vzz_1e21_V_per_m2": 3.06, "asymmetry": 0.45}, "C7": {"Vzz_1e21_V_per_m2": 0.56, "asymmetry": 0.27}, "C8": {"Vzz_1e21_V_per_m2": -2.89, "asymmetry": 0.29}, "C9": {"Vzz_1e21_V_per_m2": 3.17, "asymmetry": 0.11}, "C10": {"Vzz_1e21_V_per_m2": -2.87, "asymmetry": 0.83}, "C11": {"Vzz_1e21_V_per_m2": 2.92, "asymmetry": 0.7}, "C12": {"Vzz_1e21_V_per_m2": 3.29, "asymmetry": 0.73}, "C13": {"Vzz_1e21_V_per_m2": -2.88, "asymmetry": 0.89}, "C14": {"Vzz_1e21_V_per_m2": 3.24, "asymmetry": 0.08}, "C15": {"Vzz_1e21_V_per_m2": 2.87, "asymmetry": 0.72}, "C16": {"Vzz_1e21_V_per_m2": 3.21, "asymmetry": 0.21}, "H1": {"Vzz_1e21_V_per_m2": 2.42, "asymmetry": 0.19, "isotope": "2H", "quadrupole_coupling_size_MHz": 0.167, "highest_NQR_line_MHz": 0.133}, "H2": {"Vzz_1e21_V_per_m2": 2.87, "asymmetry": 0.04, "isotope": "2H", "quadrupole_coupling_size_MHz": 0.198, "highest_NQR_line_MHz": 0.15}, "H3": {"Vzz_1e21_V_per_m2": 2.82, "asymmetry": 0.07, "isotope": "2H", "quadrupole_coupling_size_MHz": 0.195, "highest_NQR_line_MHz": 0.15}, "H4": {"Vzz_1e21_V_per_m2": 2.83, "asymmetry": 0.07, "isotope": "2H", "quadrupole_coupling_size_MHz": 0.195, "highest_NQR_line_MHz": 0.15}, "H5": {"Vzz_1e21_V_per_m2": 2.83, "asymmetry": 0.05, "isotope": "2H", "quadrupole_coupling_size_MHz": 0.195, "highest_NQR_line_MHz": 0.149}, "H6": {"Vzz_1e21_V_per_m2": 2.92, "asymmetry": 0.11, "isotope": "2H", "quadrupole_coupling_size_MHz": 0.202, "highest_NQR_line_MHz": 0.157}, "H7": {"Vzz_1e21_V_per_m2": 2.77, "asymmetry": 0.08, "isotope": "2H", "quadrupole_coupling_size_MHz": 0.191, "highest_NQR_line_MHz": 0.147}, "H8": {"Vzz_1e21_V_per_m2": 2.81, "asymmetry": 0.07, "isotope": "2H", "quadrupole_coupling_size_MHz": 0.194, "highest_NQR_line_MHz": 0.149}, "H9": {"Vzz_1e21_V_per_m2": 2.78, "asymmetry": 0.07, "isotope": "2H", "quadrupole_coupling_size_MHz": 0.192, "highest_NQR_line_MHz": 0.147}, "H10": {"Vzz_1e21_V_per_m2": 1.91, "asymmetry": 0.2, "isotope": "2H", "quadrupole_coupling_size_MHz": 0.132, "highest_NQR_line_MHz": 0.106}, "H11": {"Vzz_1e21_V_per_m2": 2.87, "asymmetry": 0.05, "isotope": "2H", "quadrupole_coupling_size_MHz": 0.198, "highest_NQR_line_MHz": 0.151}, "H12": {"Vzz_1e21_V_per_m2": 2.86, "asymmetry": 0.04, "isotope": "2H", "quadrupole_coupling_size_MHz": 0.198, "highest_NQR_line_MHz": 0.151}, "O1": {"Vzz_1e21_V_per_m2": 14.7, "asymmetry": 0.53, "isotope": "17O", "quadrupole_coupling_size_MHz": 9.09, "highest_NQR_line_MHz": 2.6}, "O2": {"Vzz_1e21_V_per_m2": 14.3, "asymmetry": 0.41, "isotope": "17O", "quadrupole_coupling_size_MHz": 8.83, "highest_NQR_line_MHz": 2.57}, "N1": {"Vzz_1e21_V_per_m2": -8.49, "asymmetry": 0.27, "isotope": "14N", "quadrupole_coupling_size_MHz": 4.2, "highest_NQR_line_MHz": 3.43}, "N2": {"Vzz_1e21_V_per_m2": -10.9, "asymmetry": 0.39, "isotope": "14N", "quadrupole_coupling_size_MHz": 5.4, "highest_NQR_line_MHz": 4.57}, "N3": {"Vzz_1e21_V_per_m2": -11.3, "asymmetry": 0.44, "isotope": "14N", "quadrupole_coupling_size_MHz": 5.6, "highest_NQR_line_MHz": 4.82}, "N4": {"Vzz_1e21_V_per_m2": -8.3, "asymmetry": 0.25, "isotope": "14N", "quadrupole_coupling_size_MHz": 4.1, "highest_NQR_line_MHz": 3.33}, "I1": {"Vzz_1e21_V_per_m2": 107, "asymmetry": 0.07, "Vzz_axis": "towards a neighbouring C", "isotope": "127I", "quadrupole_coupling_size_MHz": 1779, "highest_NQR_line_MHz": 533}, "I2": {"Vzz_1e21_V_per_m2": 111, "asymmetry": 0.05, "Vzz_axis": "towards a neighbouring C", "isotope": "127I", "quadrupole_coupling_size_MHz": 1854, "highest_NQR_line_MHz": 556}}}, "ground_state": {"method": "r²SCAN+rVV10", "program": "dft", "energy_above_hull_meV_per_atom": 344, "magnetic_order": "none"}, "notes_on_the_results": {"notes": ["By Löwdin's projections, I1's p orbital along the axis of Vzz holds 1.11 electrons, and the two across it 1.94 each on average; I2's p orbital along the axis of Vzz holds 1.09 electrons, and the two across it 1.93 each on average. These counts move charge from anions to cations, so they compare only between sites with like neighbours, and to about 0.03 electron. In our tests such counts followed large changes of a gradient, but not always those of about 10%.", "Where the asymmetry is near 1, Vzz's sign and axis say little.", "The remaining notes are on the crystal's structure and ground state.", "Its volume ends 6% smaller than in the measured structure from which it began. The calculation leaves out thermal and zero-point expansion.", "In our tests on crystals of molecules, so narrow a gap in r²SCAN+rVV10 was typically 25 to 40% narrower than HSE06's, which may itself be too narrow."]}, "run_times": {"this_property": ["r²SCAN+rVV10 single point with electric field gradients (72 atoms, 48 k-points): 42 s on 16 vCPUs (Intel Xeon).", "r²SCAN+rVV10 single point (72 atoms, 48 k-points): 2.4 min on 16 vCPUs (Intel Xeon).", "Together these used 50 vCPU-minutes."]}}